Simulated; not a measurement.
{"formula": "MgZn2S3", "space_group": "Imm2", "property": "Raman spectrum", "method": {"name": "harmonic modes at Γ, from force constants, Born charges and Raman tensors by perturbation theory in r²SCAN, with Placzek's formula for a powder's areas at 532 nm and 300 K, off resonance", "program": "The DFT code, with our own scripts for the modes, their symmetries and their areas", "known_error": "In our tests on 40 insulators, half of 110 measured Raman lines were met within 1.4%, and nine in ten within 7%; the line of largest area was the one that is measured strongest in 8 of 10 crystals (whose spectra we took from memory), and no efficiency was set against a measured one."}, "notes": ["Strongest means of largest area. Widths aren't calculated, and a narrow line may stand taller.", "Only a few kinds of bond are examined in naming a mode's motion, so it may also stretch others.", "Stability away from Γ wasn't calculated.", "The remaining notes are on the crystal's structure and ground state.", "The gap in r²SCAN is typically 20 to 30% too narrow, by our tests."], "structure": {"cell": {"a": 3.869, "b": 11.63, "c": 5.489}, "sites": [["Mg", "2a", 0, 0, 0], ["Zn", "4d", 0, 0.3315, 0.001], ["S", "2b", 0, 0.5, 0.2335], ["S", "4d", 0, 0.1716, 0.2585]], "relaxed_in": "r²SCAN", "starting_structure": "a calculated one from the Alexandria database"}, "values": {"lines_allowed_by_symmetry": 15, "strongest_line_cm-1": 104, "strongest_line_percent_of_area": 36, "strongest_line_efficiency_1e-9_per_cm_per_sr": 22, "total_efficiency_1e-9_per_cm_per_sr": 61, "lines": [{"frequency_cm-1": 88, "symmetry": "A2", "area_percent_of_strongest": 7, "kinetic_energy_and_motion": "Zn 82%, S 18%"}, {"frequency_cm-1": 104, "symmetry": "B1", "area_percent_of_strongest": 100, "kinetic_energy_and_motion": "S 44%, Mg 36%, Zn 20%"}, {"frequency_cm-1": 131, "symmetry": "A1", "area_percent_of_strongest": 39, "kinetic_energy_and_motion": "Zn 78%"}, {"frequency_cm-1": 136, "symmetry": "B2", "area_percent_of_strongest": 27, "kinetic_energy_and_motion": "Zn 67%, S 19%"}, {"frequency_cm-1": 213, "symmetry": "B2", "area_percent_of_strongest": 10, "kinetic_energy_and_motion": "Zn 59%, Mg 22%, S 19%"}, {"frequency_cm-1": 219, "symmetry": "A1", "area_percent_of_strongest": 34, "kinetic_energy_and_motion": "Zn 50%, S 30%, Mg 20%"}, {"frequency_cm-1": 267, "symmetry": "B1", "area_percent_of_strongest": 3, "kinetic_energy_and_motion": "S 71%, Zn 28%; stretches Zn–S"}, {"frequency_cm-1": 285, "symmetry": "A1", "area_percent_of_strongest": 6, "kinetic_energy_and_motion": "S 95%"}, {"frequency_cm-1": 287, "symmetry": "A2", "area_percent_of_strongest": 23, "kinetic_energy_and_motion": "S 82%, Zn 18%; stretches Zn–S"}, {"frequency_cm-1": 293, "symmetry": "B2", "area_percent_of_strongest": 3, "kinetic_energy_and_motion": "S 72%, Zn 16%; stretches Zn–S"}, {"frequency_cm-1": 300, "symmetry": "A1", "area_percent_of_strongest": 10, "kinetic_energy_and_motion": "S 70%, Mg 16%; stretches Zn–S"}, {"frequency_cm-1": 314, "symmetry": "B2", "area_percent_of_strongest": 3, "kinetic_energy_and_motion": "S 94%; stretches Zn–S"}, {"frequency_cm-1": 348, "symmetry": "B2", "area_percent_of_strongest": 4, "kinetic_energy_and_motion": "S 57%, Mg 42%; stretches Mg–S"}, {"frequency_cm-1": 353, "symmetry": "B1", "area_percent_of_strongest": 5, "kinetic_energy_and_motion": "Mg 53%, S 47%; stretches Mg–S"}, {"frequency_cm-1": 363, "symmetry": "A1", "area_percent_of_strongest": 4, "kinetic_energy_and_motion": "S 52%, Mg 47%; stretches Mg–S"}], "optical_modes_by_where_symmetry_allows_them": {"Raman": "2A2", "Raman and infrared": "5A1 + 3B1 + 5B2"}, "mean_electronic_permittivity": 4.8}, "ground_state": {"method": "r²SCAN", "program": "dft", "energy_above_hull_meV_per_atom": 21, "magnetic_order": "none"}, "notes_on_the_results": {"notes": ["Polar modes are given at their transverse frequencies, with only the Raman area that is scattered within about 15 cm⁻¹ of those. Their longitudinal and oblique waves scatter at other frequencies, up to 404 cm⁻¹, and are left out of the lines, the total and the shares."]}, "run_times": {"this_property": ["r²SCAN DFPT Γ-point phonons, permittivity and Born charges with their ground state (6 atoms, 72 k-points, further k-points of its own for the field's response): 30 s on 4 vCPUs (AMD EPYC).", "r²SCAN DFPT Raman tensors and χ⁽²⁾ with their ground state (6 atoms, 4×4×4 k-mesh, 9×9×9 k-mesh for the density and further k-points of its own for the field's response): 78 s on 16 vCPUs (AMD EPYC).", "Together these used 23 vCPU-minutes."]}}